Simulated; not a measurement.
{"formula": "CsHgF2", "space_group": "P2_1/c", "property": "orbital make-up of the electronic states", "method": {"name": "r²SCAN, with Löwdin's projections of the states", "program": "our DFT code", "known_error": "In our tests on 61 crystals, our DFT code and VASP agreed within 0.05 eV on a centre and 1 point on a share nine times in ten, but another choice of orbitals often changes a share by 10 to 60% of itself, and typically moves a centre by 0.1 eV, or by 0.3 for an early metal's d and 0.7 for a metal's p."}, "notes": ["Our DFT code projects the states on free atoms' orbitals, made orthogonal by Löwdin's method, and our own script averages over energy, so counts and shares are approximate.", "A shell's centre is the mean energy of the middle 80% of its filled states, over all its element's atoms, and its marks are the means around their 10% and 90% points. Its count includes its share of the bonds, so a formally empty shell has one too.", "What a shell has below the lowest energy that is counted, as in the 2s bands of N, O and F, is left out, so its count can be short.", "Energies are from the valence-band top, and states are counted down to −12 eV, or −17 for Cs 5p and Hg 5d. A shell may have gaps between its marks, so its centre is a mean and needn't be a level. Weight in a distant band can pull a mark far out, and the centre too.", "The shares of the highest filled and the lowest empty state are means over any states that are degenerate with them. Those within 0.3 eV can differ, since a flatter band nearby can outweigh that state.", "The empty d shell of Cs isn't projected on, so the other atoms' shares take in part of that weight.", "These states are calculated without spin–orbit coupling, which would split Cs 5p and Hg 5d.", "The remaining notes are on the crystal's structure and ground state.", "The gap of a halide in r²SCAN is typically 25 to 35% too narrow, by our tests."], "caution": "Some of these results are doubtful; see the notes after them.", "values": {"filled_shells": {"Cs 5p": {"electrons_per_atom": 6.0, "centre_eV": -6.76, "lower_mark_eV": -7.1, "upper_mark_eV": -5.7}, "Hg 5d": {"electrons_per_atom": 9.9, "centre_eV": -5.24, "lower_mark_eV": -6.4, "upper_mark_eV": -3.5}, "F 2p": {"electrons_per_atom": 5.8, "centre_eV": -2.5, "lower_mark_eV": -4.9, "upper_mark_eV": -1.7}}, "shares_within_0.3_eV_of_the_valence_band_top_percent": {"F 2p": 46, "Hg 5d": 4, "the rest": 50}, "shares_within_0.3_eV_of_the_conduction_band_bottom_percent": {"F 2p": 15, "Hg 5d": 5, "the rest": 80}, "shares_of_the_highest_filled_state_percent": {"F 2p": 46, "Hg 5d": 4, "the rest": 50}, "shares_of_the_lowest_empty_state_percent": {"F 2p": 14, "Hg 5d": 3, "the rest": 83}}, "structure": {"cell": {"a": 7.552, "b": 7.275, "c": 8.217, "beta": 119.22}, "sites": [["Cs", "4e", 0.1853, 0.0954, 0.2634], ["Hg", "4e", 0.3846, 0.5895, 0.3511], ["F", "4e", 0.1245, 0.7125, 0.1219], ["F", "4e", 0.4379, 0.1395, 0.6542]], "relaxed_in": "r²SCAN", "starting_structure": "a calculated one from the Alexandria database"}, "ground_state": {"method": "r²SCAN", "program": "our DFT code", "energy_above_hull_meV_per_atom": 36, "magnetic_order": "none"}, "notes_on_the_results": {"notes": ["The highest energy at which Cs 5p holds most of the states is −6.40 eV, and the next band begins 0.30 eV above that.", "The rest of the states lies in shells that aren't named, such as most elements' outer s, or in no orbital, as between the atoms. At the valence-band top and conduction-band bottom it is so large that the named shells are a poor description. Most metals' empty p shells aren't projected on, so their neighbours' counts and shares take in part of that weight."]}, "run_times": {"this_property": ["Our DFT code, r²SCAN single point with density of states (16 atoms, 4×4×4 k-mesh, 8×8×8 k-mesh for the density of states): 43 s on 16 vCPUs (Intel Xeon)."]}}